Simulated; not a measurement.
{"formula": "La0.75Lu1.25O3", "space_group": "Ia-3", "property": "random alloy", "of": {"alloy": "(La1-xLux)2O3", "x": 0.625}, "method": {"name": "r²SCAN on a special quasirandom cell of 120 atoms, at 0 K and without the entropy of mixing; the gap is HSE06's without spin–orbit coupling, self-consistent on one k-point, plus what a dense mesh adds in the end members, and with degenerate band edges averaged", "program": "The DFT code, and icet 4.0 for the arrangement"}, "notes": ["The distances are means over each shared site's 6 nearest atoms.", "La is spread evenly over 2 kinds of site, though real atoms may prefer one.", "Our list of phases has no other structure of this formula, so none was compared."], "caution": "Some of these results are doubtful; see the notes after them.", "values": {"band_gap_eV": 5.01, "band_gap_with_spin_orbit_eV": 4.86, "gap_type": null, "bowing_at_this_x_eV": null, "end_members_gaps_in_this_structure_eV": {"La2O3": 4.92, "Lu2O3": 5.36}, "mixing_energy_meV_per_atom": 42.3, "interaction_parameter_eV_per_shared_site": 0.451, "formation_energy_eV_per_atom": -3.75, "density_g_per_cm3": 7.97, "volume_Å3_per_atom": 15.45, "volume_above_vegards_law_percent": -0.3, "mean_nearest_neighbour_distances_Å": {"La–O": 2.41, "Lu–O": 2.26}}, "structure": {"cell": {"a": 10.732}, "sites": [[{"La": 0.375, "Lu": 0.625}, "8a", 0, 0, 0], [{"La": 0.375, "Lu": 0.625}, "24d", 0.2803, 0, 0.25], ["O", "48e", 0.0999, 0.1415, 0.6293]], "relaxed_in": "r²SCAN", "starting_structure": "one between the relaxed La2O3 and Lu2O3, both begun in the structure of La2O3, which is a calculated one from the Materials Project"}, "ground_state": {"method": "r²SCAN", "program": "dft", "energy_above_hull_meV_per_atom": 52}, "notes_on_the_results": {"notes": ["The valence top has only 37% of its weight at Γ, unlike an end member's, so the gap counts as neither direct nor indirect. It may be narrower in a larger cell.", "The gap with spin–orbit coupling is HSE06's, less the 0.15 eV that the coupling takes from r²SCAN's gap in this cell.", "The bowing has no value, since a band edge is unlike the end members'. Taken as they stand, the gaps would give 1.05 eV.", "That figure is of the gap at Γ, which is 5.09 eV in La2O3 and 5.36 in Lu2O3.", "Among measured and predicted phases the hull is of LaLuO3 (Pnma) and Lu2O3 (Ia-3), and lies 10 meV per atom below the end members in this structure, from which the mixing energy is taken.", "The structure is the supercell's average, in La2O3's symmetry, and the atoms lie up to 0.43 Å from its sites. A learned potential took the relaxation's first steps, and DFT finished it.", "The formation energy is relative to hcp Lu (ferromagnetic in r²SCAN, unlike the real metal; the moments lower it by about 25 meV per atom), double hcp La and O₂ molecules."], "on_the_method": {"known_error": "In our tests on crystals other than halides to which it gave 4 to 6 eV, HSE06 missed 14 measured band gaps by 0.4 eV on average, nearly always too narrow, and 28 edges of absorption by as much, either way."}}, "run_times": {"this_property": ["The learned potential PET-MAD, first guess at the structure, which DFT may not use, 2 runs (40 atoms): 15 to 16 s each on 4 vCPUs (AMD EPYC).", "r²SCAN single point, 3 runs (40 atoms): from 11 s (4×4×4 k-mesh) to 14 s (5×5×5 k-mesh) on 16 vCPUs (AMD EPYC), summing to 37 s.", "r²SCAN single point, 3 runs (40 atoms): from 30 s (24 k-points) to 32 s (3×3×3 k-mesh, spin-polarised) on 4 vCPUs (AMD EPYC), summing to 92 s.", "r²SCAN relaxation, 3 runs: from 11 s (40 atoms, 3×3×3 k-mesh, 5 steps) to 3.2 min (120 atoms, 2×2×2 k-mesh, 6 steps) on 16 vCPUs (AMD EPYC), summing to 3.6 min.", "r²SCAN single point with band energies, 5 runs: from 12 s (40 atoms, 3×3×3 k-mesh, bands at 19 k-points) to 34 s (120 atoms, 1 k-point, bands at 2 k-points) on 16 vCPUs (AMD EPYC), summing to 98 s.", "r²SCAN single point with band energies, 3 runs (40 atoms, bands at 2 k-points): from 16 s (3×3×3 k-mesh) to 16 s (3 k-points) on 4 vCPUs (AMD EPYC), summing to 48 s.", "The learned potential PET-MAD, relaxations of the shaken end members, with the choice of their supercell (120 atoms): 77 s on 4 vCPUs (AMD EPYC).", "HSE06 single point with band energies, 3 runs (40 atoms, bands at 2 k-points): from 30 s (2×2×2 k-mesh) to 1.9 min (3 k-points) on 16 vCPUs (AMD EPYC), summing to 4.0 min.", "HSE06 single point with band energies (40 atoms, 3×3×3 k-mesh, bands at 2 k-points): 65 s on 32 vCPUs (AMD EPYC).", "icet and the learned potential PET-MAD, search for a special quasirandom structure, and its relaxation to start DFT from (120 atoms): 2.3 min on 4 vCPUs (AMD EPYC).", "r²SCAN+SOC single point with band energies, 3 runs: from 21 s (40 atoms, 3 k-points, bands at 2 k-points) to 2.4 min (120 atoms, 1 k-point, bands at 1 k-point) on 16 vCPUs (AMD EPYC), summing to 3.2 min.", "HSE06 single point with unfolded bands (120 atoms, 1 k-point, bands at 2 k-points): 28 min on 32 vCPUs (AMD EPYC).", "Together these used 20 vCPU-hours.", "Its runs, timed or not, include those on its pure end members."]}}